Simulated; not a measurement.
{"formula": "Sb2Te", "space_group": "Cmcm", "property": "band gap", "method": {"name": "HSE06, without phonons or spin–orbit coupling, but for the values that name the coupling", "program": "dft", "known_error": "In our tests HSE06 closed several narrow gaps, of up to 0.3 eV, and an optical one of 0.75 eV. A zero can also be false where the real crystal has a lower symmetry."}, "notes": ["The calculation keeps the crystal's symmetry, so it could miss a gap that needs orbitals or charges to order, or atoms to pair."], "caution": "The crystal's structure or ground state is in some doubt; see the notes after the results.", "values": {"band_gap_eV": 0.0, "band_gap_with_spin_orbit_eV": 0.0}, "structure": {"cell": {"a": 4.396, "b": 13.398, "c": 6.166}, "sites": [["Sb", "4c", 0, 0.0095, 0.25], ["Sb", "4c", 0, 0.6616, 0.25], ["Te", "4c", 0, 0.3356, 0.25]], "relaxed_in": "r²SCAN+rVV10", "starting_structure": "a calculated one from the Alexandria database"}, "ground_state": {"method": "r²SCAN+rVV10", "program": "dft", "energy_above_hull_meV_per_atom": 84, "band_gap_eV": 0.0, "band_gap_with_spin_orbit_eV": 0.0, "magnetic_order": "none"}, "notes_on_the_results": {"notes": ["When HSE06 is made self-consistent with spin–orbit coupling, there is still no gap.", "The remaining notes are on the crystal's structure and ground state.", "Another structure of this formula, one from the Materials Project in space group P-3m1, whose strongest bonds, judged by their lengths, form layers, lies 80 meV per atom below the crystal."]}, "run_times": {"this_property": ["HSE06 single point with band energies (6 atoms, 72 k-points, bands at 11 k-points): 93 s on 16 vCPUs (AMD EPYC).", "r²SCAN+SOC single point with band energies (6 atoms, 144 k-points, with a search for the band edges over many further k-points): 20 s on 16 vCPUs (AMD EPYC).", "HSE06+SOC single point with band energies (6 atoms, 72 k-points, bands at 5 k-points): 5.9 min on 16 vCPUs (AMD EPYC).", "r²SCAN single point, 2 runs (6 atoms): 6 s (48 k-points) and 13 s (480 k-points) on 4 vCPUs (AMD EPYC).", "r²SCAN single point with band energies (6 atoms, 270 k-points, bands at 204 k-points): 9 s on 16 vCPUs (AMD EPYC).", "Together these used 2.1 vCPU-hours."]}}